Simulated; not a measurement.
{"formula": "RbYbHfF7", "space_group": "Cmcm", "property": "plasma frequency and Fermi velocity", "method": {"name": "r²SCAN", "program": "The DFT code and BoltzTraP2 26.3.1", "known_error": "In our tests on 28 metals, its plasma frequencies missed the measured ones by 13% in the median and were mostly too high, most of all in the magnets Fe and FeSn, at 1.7 and 2.6 times the measured."}, "notes": ["BoltzTraP2 interpolated the bands from 777 irreducible k-points. The sums over the Fermi surface are at 300 K, without spin–orbit coupling. The plasma frequency is Drude's, unscreened. All electrons are taken to have one mean free path λ, which isn't calculated. Correlations that make electrons heavier are left out.", "The remaining notes are on the crystal's structure and ground state.", "r²SCAN binds trivalent Yb too weakly, by about 0.6 eV for each Yb atom beyond its usual error, and divalent YbCl₂ by 0.4, in our tests against measurement."], "caution": "Some of these results are doubtful; see the notes after them.", "structure": {"cell": {"a": 6.958, "b": 11.151, "c": 8.57}, "sites": [["Rb", "4a", 0, 0, 0], ["Yb", "4c", 0, 0.3131, 0.25], ["Hf", "4c", 0, 0.6995, 0.25], ["F", "4c", 0, 0.5166, 0.25], ["F", "8f", 0, 0.2892, 0.5152], ["F", "8g", 0.1734, 0.8536, 0.25], ["F", "8g", 0.2114, 0.1467, 0.25]], "relaxed_in": "r²SCAN", "starting_structure": "a guess, made by putting other elements into another crystal's structure, and relaxing or resizing it with learned potentials"}, "values": {"plasma_frequency_eV": 0.39, "rms_fermi_velocity_1e5_m_per_s": 1.25, "resistivity_times_mean_free_path_1e-16_ohm_m2": 748, "lowest_plasma_frequency_eV": 0.39, "highest_plasma_frequency_eV": 0.41, "resistivity_times_mean_free_path_along_best_axis_1e-16_ohm_m2": 721, "resistivity_times_mean_free_path_along_worst_axis_1e-16_ohm_m2": 787}, "ground_state": {"method": "r²SCAN", "program": "dft", "energy_above_hull_meV_per_atom": 2, "magnetic_order": "none"}, "notes_on_the_results": {"notes": ["The plasma frequency is 0.41 eV along c, 0.39 along a and 0.39 along b, with a root mean square of 0.39. On their own k-mesh, these sums have 0.063 states per eV and atom at the Fermi level.", "The resistivity times λ is 721 × 10⁻¹⁶ Ω m² along a, 739 along c and 787 along b, with a harmonic mean of 748.", "r²SCAN puts ytterbium's filled 4f states too high, so the real crystal may be a semiconductor, with no Fermi surface.", "In this method it has few carriers, whose number rests on a slight overlap of the bands, so these figures are only rough.", "The remaining notes are on the crystal's structure and ground state.", "r²SCAN puts ytterbium's filled 4f states too high, which often closes a gap. In that functional the crystal's electrons nearly fill whole bands, so the real one may well be a semiconductor.", "Spin–orbit coupling takes the ground state's density of states at the Fermi level from 0.10 to 0.36 per eV per atom."]}, "run_times": {"this_property": ["r²SCAN single point with band energies, 7 runs (20 atoms, 144 k-points): from 24 s (bands at 52 k-points) to 91 s (bands at 777 k-points) on 16 vCPUs (Intel Xeon), summing to 6.0 min.", "BoltzTraP2, band interpolation and Boltzmann transport, 4 runs (20 atoms): from 3 s (16 bands, 52 irreducible k-points) to 5 s (17 bands, 777 irreducible k-points) on 4 vCPUs (AMD EPYC), summing to 14 s.", "Together these used 98 vCPU-minutes."]}}